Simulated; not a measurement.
{"formula": "Bi6AuO12", "space_group": "R-3", "property": "Bader charges", "method": {"name": "r²SCAN, with Bader's analysis of the density", "program": "our DFT code", "known_error": "In our tests on over 100 crystals, our DFT code's and VASP's mean charges of an element differed by 0.01 e in the median, and by about 0.3 e at most, in perchlorates, where our DFT code's match a calculation with all the electrons."}, "notes": ["Sites are numbered by element in the order of the structure's list, and are given only where an element's atoms differ by 0.05 e or more.", "A Bader charge is not an oxidation state: in a salt it's usually smaller, and in an alloy it also counts how the atoms share the space.", "Our own script averages the atoms' charges, and gives any maximum of the density on a bond between two like atoms of a non-metal or metalloid to those atoms.", "Electrons between the atoms, as in an electride, count as an atom's unless the density has a maximum there.", "The values leave out spin–orbit coupling.", "The remaining notes are on the crystal's structure and ground state.", "Without a U, r²SCAN can turn an insulating oxide or halide with moments into a metal.", "r²SCAN can give a metal moments that are too large, or that the real one lacks, and can choose the wrong order."], "values": {"mean_charges_e": {"Bi": 2.0, "Au": 1.7, "O": -1.14}, "charges_of_unlike_sites_e": {"O1": -1.24, "O2": -1.05}, "mean_basin_volumes_Å3": {"Bi": 17.9, "Au": 12.7, "O": 13.9}}, "structure": {"cell": {"a": 10.279, "c": 9.402}, "sites": [["Bi", "18f", 0.0487, 0.2449, 0.6586], ["Au", "3a", 0, 0, 0], ["O", "18f", 0.0392, 0.2058, 0.3895], ["O", "18f", 0.0471, 0.1855, 0.8856]], "relaxed_in": "r²SCAN", "starting_structure": "a calculated one from the Alexandria database"}, "ground_state": {"method": "r²SCAN", "program": "our DFT code", "energy_above_hull_meV_per_atom": 103, "magnetic_order": "ferromagnetic"}, "notes_on_the_results": {"notes": ["The remaining notes are on the crystal's structure and ground state.", "The ground state's Fermi level lies about 0.1 eV below a gap of about 1.1 eV, with 1 hole between them for every 19 atoms."]}, "run_times": {"this_property": ["Our DFT code, r²SCAN single point with Bader charges (19 atoms, 325 k-points, spin-polarised): 35 s on 16 vCPUs (AMD EPYC)."]}}